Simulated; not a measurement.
{"series": "Ions by the loss of H from GaH3L (L neutral), in the gas", "what_changes": "the ligand L", "about": "These values are gathered from the members' own records, and the series may have further members that aren't given here. A pair of members is compared in the methods that have both. The methods disagree on it if two put it in opposite orders, each by more than any stated margin, and it's otherwise too close to tell if one is within that margin. Signs are counted likewise. A percentage is null where the mean size is within the margin. Agreement between methods doesn't show that they're right.", "quantities": [{"quantity": "the threshold at 0 K of dissociative attachment, with the electron on what is lost, in eV"}, {"quantity": "the threshold at 0 K of dissociative ionisation, in eV", "methods_and_checks": ["A threshold is the least energy that an electron has to bring for the parts at rest, with no barrier or resonance calculated, and a negative one means that the step gives out energy. Single points in PySCF, in a triple-zeta basis with diffuse functions (quadruple zeta for CCSD(T)), on ωB97X-D3(BJ) structures, with a shared spin–orbit shift and, unless the value is vertical, zero-point energy. A member may never have been made. Each ion has the lowest form that any start reached. Other isomers weren't searched for, and may lie lower. The check that follows covers only the members that are marked as within it. On 16 measured thresholds of dissociative ionisation (of halomethanes, three hydrides and three carbonyls), ωB97M-V is off by a mean of 0.25 eV (2.1%), which passes the limit of 3% that was set beforehand, as do its trends."], "members": [{"member": "e⁻ + GaH3(C2H4) → GaH2(C2H4)⁺ + H + 2 e⁻ (L = C2H4, ethylene)", "ωB97M-V": 9.5, "PBE0-D3(BJ)": 9.41, "r²SCAN-D4": 9.54, "B2GP-PLYP-D3(BJ)": 9.42, "CCSD(T)": 9.57}, {"member": "e⁻ + GaH3(CO) → GaH2(CO)⁺ + H + 2 e⁻ (L = CO, carbonyl)", "ωB97M-V": 9.94, "PBE0-D3(BJ)": 9.89, "r²SCAN-D4": 10.04, "B2GP-PLYP-D3(BJ)": 9.84, "CCSD(T)": 9.98}, {"member": "e⁻ + GaH3(PH3) → GaH2(PH3)⁺ + H + 2 e⁻ (L = PH3, phosphine)", "ωB97M-V": 9.32, "PBE0-D3(BJ)": 9.23, "r²SCAN-D4": 9.37, "B2GP-PLYP-D3(BJ)": 9.21, "CCSD(T)": 9.37}, {"member": "e⁻ + GaH3(PMe3) → GaH2(PMe3)⁺ + H + 2 e⁻ (L = PMe3, trimethylphosphine)", "ωB97M-V": 8.67, "PBE0-D3(BJ)": 8.55, "r²SCAN-D4": 8.69, "B2GP-PLYP-D3(BJ)": 8.56, "CCSD(T)": 8.73}, {"member": "e⁻ + GaH3(AsH3) → GaH2(AsH3)⁺ + H + 2 e⁻ (L = AsH3, arsine)", "ωB97M-V": 9.37, "PBE0-D3(BJ)": 9.28, "r²SCAN-D4": 9.42, "B2GP-PLYP-D3(BJ)": 9.26, "CCSD(T)": 9.41}, {"member": "e⁻ + GaH3(NH3) → GaH2(NH3)⁺ + H + 2 e⁻ (L = NH3, ammine)", "ωB97M-V": 9.09, "PBE0-D3(BJ)": 9.02, "r²SCAN-D4": 9.15, "B2GP-PLYP-D3(BJ)": 9.01, "CCSD(T)": 9.15}, {"member": "e⁻ + GaH3(NHMe2) → GaH2(NHMe2)⁺ + H + 2 e⁻ (L = NHMe2, dimethylamine)", "ωB97M-V": 8.9, "PBE0-D3(BJ)": 8.81, "r²SCAN-D4": 8.94, "B2GP-PLYP-D3(BJ)": 8.79, "CCSD(T)": 8.94}, {"member": "e⁻ + GaH3(NMe3) → GaH2(NMe3)⁺ + H + 2 e⁻ (L = NMe3, trimethylamine)", "ωB97M-V": 8.85, "PBE0-D3(BJ)": 8.75, "r²SCAN-D4": 8.89, "B2GP-PLYP-D3(BJ)": 8.74, "CCSD(T)": 8.89}, {"member": "e⁻ + GaH3(py) → GaH2(py)⁺ + H + 2 e⁻ (L = py, pyridine)", "ωB97M-V": 8.53, "PBE0-D3(BJ)": 8.45, "r²SCAN-D4": 8.59, "B2GP-PLYP-D3(BJ)": 8.43, "CCSD(T)": 8.59}, {"member": "e⁻ + GaH3(NCMe) → GaH2(NCMe)⁺ + H + 2 e⁻ (L = NCMe, acetonitrile)", "ωB97M-V": 8.77, "PBE0-D3(BJ)": 8.69, "r²SCAN-D4": 8.81, "B2GP-PLYP-D3(BJ)": 8.7, "CCSD(T)": 8.85}, {"member": "e⁻ + GaH3(OH2) → GaH2(OH2)⁺ + H + 2 e⁻ (L = OH2, aqua)", "ωB97M-V": 9.24, "PBE0-D3(BJ)": 9.18, "r²SCAN-D4": 9.31, "B2GP-PLYP-D3(BJ)": 9.16, "CCSD(T)": 9.3}, {"member": "e⁻ + GaH3(OMe2) → GaH2(OMe2)⁺ + H + 2 e⁻ (L = OMe2, dimethyl ether)", "ωB97M-V": 8.95, "PBE0-D3(BJ)": 8.89, "r²SCAN-D4": 9.02, "B2GP-PLYP-D3(BJ)": 8.84, "CCSD(T)": 9.0}, {"member": "e⁻ + GaH3(thf) → GaH2(thf)⁺ + H + 2 e⁻ (L = thf, tetrahydrofuran)", "ωB97M-V": 8.72, "PBE0-D3(BJ)": 8.64, "r²SCAN-D4": 8.76, "B2GP-PLYP-D3(BJ)": 8.6, "CCSD(T)": 8.77}, {"member": "e⁻ + GaH3(SMe2) → GaH2(SMe2)⁺ + H + 2 e⁻ (L = SMe2, dimethyl sulfide)", "ωB97M-V": 9.0, "PBE0-D3(BJ)": 8.89, "r²SCAN-D4": 9.02, "B2GP-PLYP-D3(BJ)": 8.89, "CCSD(T)": 9.06}], "agreement": {"margin": 0.05, "all methods": {"on_each_member's_sign": {"agree": 14, "disagree": 0}, "on_each_pair's_order": {"agree": 83, "disagree": 0, "too_close_to_tell": 8}}, "PBE0-D3(BJ) against ωB97M-V": {"on_each_member's_sign": {"agree": 14, "disagree": 0}, "on_each_pair's_order": {"agree": 84, "disagree": 0, "too_close_to_tell": 7}, "mean_difference": -0.0836, "mean_absolute_difference_as_percent_of_the_mean_size": 0.9, "mean_absolute_difference_in_changes_between_members_as_percent_of_their_mean_size": 5.2}, "r²SCAN-D4 against ωB97M-V": {"on_each_member's_sign": {"agree": 14, "disagree": 0}, "on_each_pair's_order": {"agree": 85, "disagree": 0, "too_close_to_tell": 6}, "mean_difference": 0.05, "mean_absolute_difference_as_percent_of_the_mean_size": 0.6, "mean_absolute_difference_in_changes_between_members_as_percent_of_their_mean_size": 5.4}, "B2GP-PLYP-D3(BJ) against ωB97M-V": {"on_each_member's_sign": {"agree": 14, "disagree": 0}, "on_each_pair's_order": {"agree": 83, "disagree": 0, "too_close_to_tell": 8}, "mean_difference": -0.1, "mean_absolute_difference_as_percent_of_the_mean_size": 1.1, "mean_absolute_difference_in_changes_between_members_as_percent_of_their_mean_size": 3.9}, "CCSD(T) against ωB97M-V": {"on_each_member's_sign": {"agree": 14, "disagree": 0}, "on_each_pair's_order": {"agree": 84, "disagree": 0, "too_close_to_tell": 7}, "mean_difference": 0.0543, "mean_absolute_difference_as_percent_of_the_mean_size": 0.6, "mean_absolute_difference_in_changes_between_members_as_percent_of_their_mean_size": 3.2}}}, {"quantity": "the threshold at 0 K of dissociative attachment, with the electron on what remains, in eV"}]}